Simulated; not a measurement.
{"material": "amorphous Ge₅₆Ga₄₄ oxide", "family": "optical oxide films and glasses", "design": {"base": "Ge", "second": "Ga", "second_percent": 44, "third": null, "third_percent": 0, "fourth": null, "fourth_percent": 0}, "nominal_atomic_percent": {"Ga": 15.83, "Ge": 20.14, "O": 64.03}, "method": "The learned potential PET-MAD-S 1.6 cooled 6 melts of about 101 atoms (starting temperature 3300 to 3900 K) at 73 to 85 K/ps, with its pressure corrected to DFT's, to 45% of their starting temperature, and then to 300 K in a few ps. r²SCAN+rVV10 then relaxed each glass's atoms and volume at 0 K. Springs kept the hot anions from pairing. So fast a quench leaves more disorder than a real glass has, and the composition may really crystallise or unmix. VASP then calculated the cells in r²SCAN+rVV10 at one k-point, without spin. A cell counts as relaxed if no force is over 0.15 eV/Å. A learned potential proposes how the ions follow a strain or a field, and directions in which it slides are pinned. That can leave one cell's modulus a fifth too high. The moduli are Voigt's averages, an upper bound. Neighbours are counted within 1.32 times the cation's usual distance to its three nearest anions, and their means are over the cations. The mean bond length averages each kind of bond's median. The formation energy is from the elements' crystals and molecules, whose runs had their own cutoff and k-meshes, with no correction. The electrons' responses are plain r²SCAN's. The spectrum is of independent electrons on a finer mesh, with the empty bands raised by HSE06's shift. Tauc's line is fitted where α is 30,000 to 200,000 per cm, and no gap is given where it ends well below the cells' lowest transitions. The index is at 633 nm, from ε∞ in a finite field, with that spectrum's dispersion.", "check_against_measurements": {"summary": "Against measurements on dense films and bulk glasses of oxides and oxynitrides, this method's mean error, and its root-mean-square error in a change, were: density 1% low and 5% (45 cases); Young's modulus 18% low and 21% (29 cases); index 1% high and 3% (34 cases); dielectric constant κ 3% low and 37% (76 cases); Tauc gap 13% low and 23% (31 cases, and 1 with no value). Over amorphous materials of all sorts, they were 1% high and 2% for 50 bond lengths, and 1% high and 13% for 53 coordination numbers. No formation energy or thermal conductivity was compared.", "properties": {"density": {"bar": "met", "least_change_taken_as_resolved": "12%"}, "Young's modulus": {"bar": "missed, with an error in a change of 21% (23% among films), against a bar of 11% and 64% for predicting no change", "least_change_taken_as_resolved": "26%"}, "refractive index": {"bar": "missed, with an error in a change of 4.1% among films, against a bar of 3.5% and 19% for predicting no change", "least_change_taken_as_resolved": "7%"}, "dielectric constant κ": {"bar": "missed, with an error in a change of 37% (45% among films), against a bar of 15% and 90% for predicting no change", "least_change_taken_as_resolved": "57%"}, "Tauc gap": {"bar": "missed, with an error in a change of 23%, against a bar of 9% and 39% for predicting no change", "least_change_taken_as_resolved": "26%"}, "mean bond length": {"bar": "missed, with an error in a change of 2.7% among films, against a bar of 2% and 22% for predicting no change", "least_change_taken_as_resolved": "4%"}, "mean coordination number": {"bar": "missed, with an error in a change of 13% (15% among films), against a bar of 10% and 69% for predicting no change", "least_change_taken_as_resolved": "17%"}}}, "density_g_per_cm3": {"mean": 4.514, "standard_error": 0.113, "cells": 6}, "youngs_modulus_gpa": {"mean": 75.976, "standard_error": 6.435, "cells": 5}, "refractive_index": {"mean": 1.789, "standard_error": 0.029, "cells": 4}, "static_dielectric_constant": {"mean": 9.226, "standard_error": 0.648, "cells": 4}, "mean_coordination": {"mean": 4.413, "standard_error": 0.062, "cells": 6}, "mean_bond_length_angstrom": {"mean": 1.829, "standard_error": 0.007, "cells": 6}, "formation_energy_ev_per_atom": {"mean": -1.806, "standard_error": 0.005, "cells": 6}, "reuss_lower_bound_on_youngs_modulus_gpa": 69.006, "neighbours": {"Ga": {"O": {"number": 4.656, "median_distance_angstrom": 1.903}}, "Ge": {"O": {"number": 4.221, "median_distance_angstrom": 1.765}}, "O": {"Ga": {"number": 1.152, "median_distance_angstrom": 1.903}, "Ge": {"number": 1.327, "median_distance_angstrom": 1.765}}}, "notes_on_the_results": {"remarks": ["Cell 5 gave no elastic constants. They came out unstable, which this method's noise can cause.", "HSE06's highest filled and lowest empty levels at Γ, which may be a defect's, lie 3.69, 3.79, 3.95, 3.58 eV apart in the cells. It puts the six levels on each side of the gap 1.30 eV further apart, on average, than r²SCAN does.", "No Tauc gap is given, since the fitted line ends below the cells' lowest transitions.", "The cells' own indices are 1.804, 1.743, 1.743, 1.861, and those cells' mean density is 4.536 g/cm³."]}, "run_times": ["melt and quench on the learned potential PET-MAD-S 1.6 (with VASP's single points, to correct its pressure), 6 runs (100 to 103 atoms): 2,018 to 3,803 s each on 16 vCPUs (AMD EPYC).", "r²SCAN+rVV10 relaxation in VASP, 6 runs (100 to 103 atoms): 645 to 1,723 s each on 16 vCPUs (AMD EPYC, Intel Xeon).", "r²SCAN response to a field in VASP, 4 runs (100 to 103 atoms): 2,214 to 3,239 s each on 16 vCPUs (AMD EPYC, Intel Xeon).", "r²SCAN+rVV10 force constants in VASP, 4 runs (100 to 103 atoms): 1,206 to 1,674 s each on 16 vCPUs (AMD EPYC, Intel Xeon).", "r²SCAN+rVV10 elastic constants in VASP, 5 runs (100 to 103 atoms): 1,847 to 3,356 s each on 16 vCPUs (AMD EPYC, Intel Xeon).", "HSE06 levels in VASP, 4 runs (100 to 103 atoms): 339 to 414 s each on 16 vCPUs (AMD EPYC, Intel Xeon).", "r²SCAN optical spectrum in VASP, 4 runs (100 to 103 atoms): 1,525 to 2,446 s each on 16 vCPUs (AMD EPYC, Intel Xeon).", "r²SCAN response to a field in VASP (again, by damped steps, as the Born charges had missed their sum rule), 2 runs (100 to 103 atoms): 3,160 to 5,196 s each on 16 vCPUs (AMD EPYC, Intel Xeon).", "r²SCAN+rVV10 elastic constants in VASP, with no result: 3,745 s on 16 vCPUs (AMD EPYC)."]}